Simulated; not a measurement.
{"formula": "BiInCl6", "space_group": "C2", "property": "electric field gradients and quadrupole couplings", "method": {"name": "r²SCAN+rVV10", "program": "dft", "known_error": "In our tests on 74 crystals, 83 quadrupole couplings of various elements lay typically 10% from the measured ones, and within 25% four times in five, though small ones can be far off."}, "notes": ["The gradients are for atoms at rest. Vzz is the tensor's principal value of largest size. A coupling is the size of eQVzz/h, for the isotope's tabulated quadrupole moment Q (Stone, IAEA, INDC(NDS)-0833, 2021, and for Bi arXiv:2503.19488). A site's number counts its element's sites in the structure's order. The gradients are calculated with harder PAW data than usual, which can change the gradients at elements other than Bi by about a tenth.", "Spin–orbit coupling is left out, which can move the gradients at and beside Bi and In. In our tests it moved some heavy elements' by next to nothing, and Bi's in Bi₂Se₃ by over half.", "The remaining notes are on the crystal's structure and ground state.", "Without spin–orbit coupling, the gap in r²SCAN+rVV10 of a compound of Pb, Bi or Po can be far wider than the real one, as it is in PbTe and Bi₂Te₃.", "With spin–orbit coupling a gap in r²SCAN+rVV10 is usually too narrow, so it needn't be nearer the real one than the gap without."], "structure": {"cell": {"a": 6.697, "b": 11.622, "c": 6.297, "beta": 110.55}, "sites": [["Bi", "2a", 0, 0, 0], ["In", "2a", 0, 0.3318, 0], ["Cl", "4c", 0.2299, 0.1769, 0.2536], ["Cl", "4c", 0.2297, 0.3342, 0.7562], ["Cl", "4c", 0.24, 0.4852, 0.2495]], "relaxed_in": "r²SCAN+rVV10", "starting_structure": "a calculated one from the Open Quantum Materials Database"}, "values": {"sites": {"Bi": {"Vzz_1e21_V_per_m2": 5.84, "asymmetry": 0.38, "Vzz_axis": "at 59° to its shortest bond (to Cl)", "isotope": "209Bi", "quadrupole_coupling_size_MHz": 59.6, "highest_NQR_line_MHz": 9.82}, "In": {"Vzz_1e21_V_per_m2": -0.87, "asymmetry": 0.6, "isotope": "115In", "quadrupole_coupling_size_MHz": 16.3, "highest_NQR_line_MHz": 2.64}, "Cl1": {"Vzz_1e21_V_per_m2": -11.4, "asymmetry": 0.47, "isotope": "35Cl", "quadrupole_coupling_size_MHz": 22.5, "highest_NQR_line_MHz": 11.7}, "Cl2": {"Vzz_1e21_V_per_m2": -11.5, "asymmetry": 0.51, "isotope": "35Cl", "quadrupole_coupling_size_MHz": 22.8, "highest_NQR_line_MHz": 11.9}, "Cl3": {"Vzz_1e21_V_per_m2": -11.3, "asymmetry": 0.47, "isotope": "35Cl", "quadrupole_coupling_size_MHz": 22.3, "highest_NQR_line_MHz": 11.5}}}, "ground_state": {"method": "r²SCAN+rVV10", "program": "dft", "energy_above_hull_meV_per_atom": 17, "magnetic_order": "none"}, "notes_on_the_results": {"notes": ["By Löwdin's projections, Bi's p orbital along the axis of Vzz holds 0.59 electrons, and the two across it 0.60 each on average. These counts move charge from anions to cations, so they compare only between sites with like neighbours, and to about 0.03 electron. In our tests an imbalance of under 0.2 electron followed the gradient poorly."]}, "run_times": {"this_property": ["r²SCAN+rVV10 single point with electric field gradients (8 atoms, 180 k-points, 800 eV cutoff): 30 s on 4 vCPUs (AMD EPYC).", "r²SCAN+rVV10 single point (8 atoms, 180 k-points): 16 s on 4 vCPUs (AMD EPYC).", "Together these used 3.1 vCPU-minutes."]}}